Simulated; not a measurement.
{"formula": "Pd", "space_group": "P6_3/mmc", "property": "band gap", "method": {"name": "HSE06, without phonons or spin–orbit coupling", "program": "dft", "known_error": "In our tests HSE06 closed several narrow gaps, of up to 0.3 eV, and an optical one of 0.75 eV. A zero can also be false where the real crystal has a lower symmetry."}, "caution": "The crystal's structure or ground state is in some doubt; see the notes after the results.", "values": {"band_gap_eV": 0.0}, "measured": ["Measured on Pd (Fm-3m): band gap 0 eV (a metal, no gap).", "Measured on Pd (phase not stated): band gap 0 eV (a metal, no gap)."], "structure": {"cell": {"a": 2.749, "c": 4.594}, "sites": [["Pd", "2c", "1/3", "2/3", 0.25]], "relaxed_in": "r²SCAN", "starting_structure": "a calculated one from the Open Quantum Materials Database"}, "ground_state": {"method": "r²SCAN", "program": "dft", "energy_above_hull_meV_per_atom": 33, "band_gap_eV": 0.0, "magnetic_order": "ferromagnetic"}, "notes_on_the_results": {"notes": ["Neither spin has a gap at the Fermi level in HSE06.", "The remaining notes are on the crystal's structure and ground state.", "The crystal's relaxation began in space group Cmcm with 2 atoms in the primitive cell, and ended within 0.03 Å of the higher symmetry of space group P6_3/mmc.", "Another structure of this formula, a measured one (COD 9008478) in space group Fm-3m, lies 33 meV per atom below the crystal.", "DFT often gives a metal weak moments that the real one lacks, so this one's may not be real."]}, "run_times": {"this_property": ["HSE06 single point with band energies (2 atoms, 500 k-points, bands at 10 k-points, spin-polarised): 22 s on 16 vCPUs (AMD EPYC).", "HSE06 single point (2 atoms, 500 k-points, spin-polarised): 14 s on 16 vCPUs (AMD EPYC).", "Together these used 9.6 vCPU-minutes."]}}